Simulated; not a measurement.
{"formula": "Pd2AuTe4", "space_group": "C2/m", "property": "optical response and colour of a metal", "method": {"name": "r²SCAN+rVV10", "program": "dft", "known_error": "In our tests on 21 metals, its reflectance near 633 nm missed the measured one by 4 percentage points in the median, but by 19 to 28 in copper, TiN and AuAl₂, and in an earlier test by 38 in VN."}, "notes": ["The spectrum is that of independent particles, without local fields or spin–orbit coupling. The free electrons' damping isn't calculated, but taken as 0.1 eV. The transitions between bands are smeared by 0.1 eV, and their lifetimes, which would smooth peaks and dips, are left out.", "A reflectance is a flat surface's at normal incidence, and the colour is that of its mirror reflection in daylight. They and ε are means over polarisations. The film is free-standing and has that mean ε, and the sunlight is AM1.5G. The sphere is far smaller than the wavelength, and a value for a range is a mean over photon energy.", "The lowest plasmon is taken as the first energy at which ε₁ rises through zero with an ε₂ under 2, or under 5 if that zero is sharp. The strongest peak of energy loss can lie far higher. Over 8 eV ε₁ often grazes zero, so the plasmon can be many eV wide, and another zero could have counted. Its energy hasn't been tested against measurement."], "values": {"unscreened_plasma_energy_of_free_electrons_eV": 4.52, "least_unscreened_plasma_energy_over_polarisations_eV": 4.1, "polarisation_of_plasmon_and_onset": "in the direction in which the crystal conducts best", "lowest_plasmon_eV": 16.64, "interband_onset_eV": null, "reflectance_percent": {"450 nm": 60, "550 nm": 69, "633 nm": 71, "650 nm": 71}, "permittivity_at_633_nm": {"ε1": -14, "ε2": 16}, "interband_ε2": {"0.5 eV": 97, "0.75 eV": 58, "1 eV": 41, "1.25 eV": 40, "1.5 eV": 30, "2 eV": 15, "3 eV": 6.8, "5 eV": 6.3}, "plasmonic_quality_−ε1/ε2_at_633_nm": 0.86, "colour_CIELAB": {"L*": 86, "a*": -1, "b*": 7, "C*": 7}, "sunlight_absorbed_by_an_opaque_piece_percent": 31, "daylight_through_a_10_nm_film_percent": 30, "width_of_hyperbolic_range_eV": 0.0, "absorption_of_a_small_sphere_in_water_um2_per_um3": {"400 to 700 nm": 24, "700 to 1350 nm": 3.5}, "mean_interband_ε2_from_800_to_2500_nm": 50}, "structure": {"cell": {"a": 13.281, "b": 4.237, "c": 7.093, "beta": 121.33}, "sites": [["Pd", "4i", 0.2549, 0, 0.2401], ["Au", "2a", 0, 0, 0], ["Te", "4i", 0.1223, 0, 0.7753], ["Te", "4i", 0.3614, 0, 0.6909]], "relaxed_in": "r²SCAN+rVV10", "starting_structure": "a calculated one from the Alexandria database"}, "ground_state": {"method": "r²SCAN+rVV10", "program": "dft", "energy_above_hull_meV_per_atom": 102, "magnetic_order": "none"}, "notes_on_the_results": {"notes": ["The free electrons' plasma energy is 4.52 eV (5.1 at 54° from c, 4.2 along b and 4.1 at 23° from a). The plasmon is given for light polarised in the direction in which the crystal conducts best. That polarisation's ε₁ first rises through zero at 4.55 eV, but with an ε₂ of 4.7 that is too damped to count as a plasmon. With such a loss a zero counts only if its width is under a fifth of its energy, and this one's width is 2.18 eV. The lowest zero that is sharp, or has little loss, is the plasmon at 16.64 eV.", "For light polarised in the direction in which the crystal conducts best, the ε₂ of the transitions between bands is already over 1 at 0.3 eV, the lowest energy that is looked at, so no onset is given. A clear window, in which it stays under 1 just above the plasmon, is looked for only where the plasmon lies under 5 eV.", "At 633 nm, by axis, ε is −19 + 13i at 53° from a, −13 + 17i along b and −10 + 18i at 21° from c. Depending on the polarisation, the reflectance runs from 66 to 78%, a contrast of 12 points.", "The absorption of a small sphere of it in water has no strong, clear peak between 0.5 and 5 eV, but rises to 60 μm² per μm³ by 5 eV. The sphere's plasmon needs ε₁ near −3.5 and a small ε₂.", "From 4.08 eV to 6.52 eV, ε₁ is negative for one polarisation and positive for another, and that is the widest of several such stretches. But to count as hyperbolic it has to be larger in size than ε₂ in both, and no such range is 0.05 eV wide. Within that stretch it comes nearest at 5.32 eV, where ε is −1.3 + 5.6i at 4° from a and 1.5 + 6.3i along b."]}, "run_times": {"this_property": ["r²SCAN+rVV10 single point with independent-particle optics (7 atoms, 360 k-points, 120 bands, k·p interpolation between the k-points): 76 s on 16 vCPUs (Intel Xeon)."]}}